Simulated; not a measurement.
{"material": "amorphous Mg₀.₆P₀.₄O₁.₆ on GaN", "family": "amorphous insulators on GaN and silicon carbide", "design": {"channel": "GaN", "host": "Mg", "guest": "P", "share": 0.4, "nitrogen": 0}, "what": "one periodic stack of amorphous Mg₀.₆P₀.₄O₁.₆ and GaN(0001), with two interfaces", "formula": "Ga120Mg30H18N120O89P20", "method": "Quenched from the melt with the learned potential PET-MAD, and partly relaxed in r²SCAN with the channel's inner planes held. The barriers use this stack's line-up, HSE06 edges for the channel, and dielectric-dependent PBE0 edges for the vibrating glass. The channel is two mirrored halves, whose backs are capped with hydrogen and face each other across a gap.", "check_against_measurements": {"summary": "Barriers for holes were compared with 18 photoemission values from three groups, mostly of simple oxides on GaN. A change of insulator within one group's values was 0.63 eV off, against 1.03 eV for predicting no change, but among the metal oxides alone it was hardly better than predicting no change. Barriers for electrons failed the same check (1.6 eV off, no better than no change), and oxynitrides, the interface's own dipole and the other properties are unchecked.", "properties": {"barrier for holes": {"bar": "missed, with an error in a change of 0.63 eV, where 0.5 was allowed and predicting no change gives 1.03", "least_change_taken_as_resolved": "0.65 eV"}}, "failed": {"barrier for electrons": "an error in a change of 1.63 eV, against a bar of 0.50 and 1.60 for predicting no change"}}, "known_limit": "Against 12 measured cases on GaN and SiC, ten of this method's conduction edges were within about 0.8 eV, as often high as low. MgO's was about 3 eV too low, and that of an oxide of Al and Ti 1.5 eV too high. So a change in the barrier for electrons between insulators was no better than predicting none.", "caveats": ["By our own rule, a cell is partly crystallised if its cations' strongest Bragg peak is over half a perfect crystal's. Glassy ones have 0.15 to 0.4 of it, and some lie between.", "The hybrid's gaps of these glasses can miss those of real films by about 2 eV either way. Silica's is 9.9 eV against a measured 8.9 (Afanas'ev and Stesmans, 2000), and MgO's barriers on GaN are 2.3 eV for holes and 0.1 for electrons, against a measured 1.2 and 2.8 (Supardan and colleagues, 2019)."], "why_null": "On GaN, this method put the conduction edge about 3 eV too low for MgO, and 1.5 eV too high for an oxide of Al and Ti, so it gives no barrier for electrons for insulators like those.", "against_photoemission": "This very pair wasn't compared. In the check's MgO on GaN, the insulator's conduction edge over the channel's valence edge is 2.91 eV below one group's measured value, and the barrier for holes is 1.12 eV above one group's measured value. This design may miss by another amount.", "quench_ps": 13.8, "partly_crystallised": false, "strongest_bragg_peak_of_the_cations": 0.165, "barriers_ev": {"electrons": null, "holes": 0.208}, "r2scan_gap_at_one_k_point_ev": 0.103, "largest_force_left_ev_angstrom": 0.081, "structure_from_learned_potential": {"lattice_angstrom": [[9.567, 5.524, 0.0], [-9.567, 5.524, 0.0], [0.0, 0.0, 48.848]], "sites_fractional": [["Ga", 0.0002, 0.5032, 0.5755], ["Ga", 0.1722, 0.8341, 0.5725], ["Ga", 0.005, 0.0072, 0.574], ["Ga", 0.169, 0.335, 0.5716], ["Ga", 0.3326, 0.6656, 0.572], ["Ga", 0.3391, 0.1676, 0.5733], ["Ga", 0.5108, 0.5067, 0.5747], ["Ga", 0.6698, 0.8385, 0.5718], ["Ga", 0.5039, 0.9988, 0.5732], ["Ga", 0.6805, 0.3382, 0.5751], ["Ga", 0.8325, 0.6693, 0.574], ["Ga", 0.8391, 0.1733, 0.5729], ["N", 0.1666, 0.6653, 0.5599], ["N", 0.3385, 0.0006, 0.5606], ["N", 0.1732, 0.1697, 0.5604], ["N", 0.3401, 0.5005, 0.5621], ["N", 0.4988, 0.8312, 0.5603], ["N", 0.5092, 0.3377, 0.563], ["N", 0.6695, 0.6717, 0.5604], ["N", 0.8385, 0.0048, 0.5605], ["N", 0.6689, 0.1651, 0.5607], ["N", 0.8404, 0.5092, 0.5607], ["N", 0.0034, 0.8378, 0.5631], ["N", 0.0048, 0.3415, 0.5607], ["Ga", 0.1656, 0.6656, 0.5205], ["Ga", 0.3343, 0.9999, 0.5207], ["Ga", 0.1674, 0.1665, 0.5206], ["Ga", 0.3349, 0.5002, 0.521], ["Ga", 0.4997, 0.8334, 0.5204], ["Ga", 0.502, 0.3342, 0.5218], ["Ga", 0.667, 0.667, 0.5206], ["Ga", 0.8343, 0.001, 0.5207], ["Ga", 0.6669, 0.1666, 0.5209], ["Ga", 0.8347, 0.5011, 0.5211], ["Ga", 1.0, 0.8337, 0.5215], ["Ga", 0.0002, 0.3351, 0.5207], ["N", 0.0, 0.5, 0.5081], ["N", 0.1667, 0.8333, 0.5081], ["N", 0.0, 0.0, 0.5081], ["N", 0.1667, 0.3333, 0.5081], ["N", 0.3333, 0.6667, 0.5081], ["N", 0.3333, 0.1667, 0.5081], ["N", 0.5, 0.5, 0.5081], ["N", 0.6667, 0.8333, 0.5081], ["N", 0.5, 0.0, 0.5081], ["N", 0.6667, 0.3333, 0.5081], ["N", 0.8333, 0.6667, 0.5081], ["N", 0.8333, 0.1667, 0.5081], ["Ga", 0.0, 0.5, 0.4681], ["Ga", 0.1667, 0.8333, 0.4681], ["Ga", 0.0, 0.0, 0.4681], ["Ga", 0.1667, 0.3333, 0.4681], ["Ga", 0.3333, 0.6667, 0.4681], ["Ga", 0.3333, 0.1667, 0.4681], ["Ga", 0.5, 0.5, 0.4681], ["Ga", 0.6667, 0.8333, 0.4681], ["Ga", 0.5, 0.0, 0.4681], ["Ga", 0.6667, 0.3333, 0.4681], ["Ga", 0.8333, 0.6667, 0.4681], ["Ga", 0.8333, 0.1667, 0.4681], ["N", 0.1667, 0.6667, 0.4549], ["N", 0.3333, 1.0, 0.4549], ["N", 0.1667, 0.1667, 0.4549], ["N", 0.3333, 0.5, 0.4549], ["N", 0.5, 0.8333, 0.4549], ["N", 0.5, 0.3333, 0.4549], ["N", 0.6667, 0.6667, 0.4549], ["N", 0.8333, 1.0, 0.4549], ["N", 0.6667, 0.1667, 0.4549], ["N", 0.8333, 0.5, 0.4549], ["N", 0.0, 0.8333, 0.4549], ["N", 1.0, 0.3333, 0.4549], ["Ga", 0.1667, 0.6667, 0.4149], ["Ga", 0.3333, 1.0, 0.4149], ["Ga", 0.1667, 0.1667, 0.4149], ["Ga", 0.3333, 0.5, 0.4149], ["Ga", 0.5, 0.8333, 0.4149], ["Ga", 0.5, 0.3333, 0.4149], ["Ga", 0.6667, 0.6667, 0.4149], ["Ga", 0.8333, 1.0, 0.4149], ["Ga", 0.6667, 0.1667, 0.4149], ["Ga", 0.8333, 0.5, 0.4149], ["Ga", 0.0, 0.8333, 0.4149], ["Ga", 1.0, 0.3333, 0.4149], ["N", 0.0, 0.5, 0.4018], ["N", 0.1667, 0.8333, 0.4018], ["N", 0.0, 0.0, 0.4018], ["N", 0.1667, 0.3333, 0.4018], ["N", 0.3333, 0.6667, 0.4018], ["N", 0.3333, 0.1667, 0.4018], ["N", 0.5, 0.5, 0.4018], ["N", 0.6667, 0.8333, 0.4018], ["N", 0.5, 0.0, 0.4018], ["N", 0.6667, 0.3333, 0.4018], ["N", 0.8333, 0.6667, 0.4018], ["N", 0.8333, 0.1667, 0.4018], ["Ga", 0.0, 0.5, 0.3617], ["Ga", 0.1667, 0.8333, 0.3617], ["Ga", 0.0, 0.0, 0.3617], ["Ga", 0.1667, 0.3333, 0.3617], ["Ga", 0.3333, 0.6667, 0.3617], ["Ga", 0.3333, 0.1667, 0.3617], ["Ga", 0.5, 0.5, 0.3617], ["Ga", 0.6667, 0.8333, 0.3617], ["Ga", 0.5, 0.0, 0.3617], ["Ga", 0.6667, 0.3333, 0.3617], ["Ga", 0.8333, 0.6667, 0.3617], ["Ga", 0.8333, 0.1667, 0.3617], ["N", 0.1667, 0.6667, 0.3486], ["N", 0.3333, 1.0, 0.3486], ["N", 0.1667, 0.1667, 0.3486], ["N", 0.3333, 0.5, 0.3486], ["N", 0.5, 0.8333, 0.3486], ["N", 0.5, 0.3333, 0.3486], ["N", 0.6667, 0.6667, 0.3486], ["N", 0.8333, 1.0, 0.3486], ["N", 0.6667, 0.1667, 0.3486], ["N", 0.8333, 0.5, 0.3486], ["N", 0.0, 0.8333, 0.3486], ["N", 1.0, 0.3333, 0.3486], ["H", 0.3333, 1.0, 0.3277], ["H", 0.1667, 0.1667, 0.3277], ["H", 0.3333, 0.5, 0.3277], ["H", 0.5, 0.8333, 0.3277], ["H", 0.6667, 0.6667, 0.3277], ["H", 0.6667, 0.1667, 0.3277], ["H", 0.8333, 0.5, 0.3277], ["H", 0.0, 0.8333, 0.3277], ["H", 1.0, 0.3333, 0.3277], ["Ga", 0.0014, 0.5047, 0.9968], ["Ga", 0.168, 0.8316, 0.9978], ["Ga", 0.9994, 0.0022, 0.0009], ["Ga", 0.1666, 0.3335, 0.002], ["Ga", 0.3277, 0.663, 0.9991], ["Ga", 0.3273, 0.1639, 0.0009], ["Ga", 0.4974, 0.4999, 0.0036], ["Ga", 0.665, 0.8298, 0.0012], ["Ga", 0.4962, 0.0017, 0.0005], ["Ga", 0.6676, 0.332, 0.0006], ["Ga", 0.8288, 0.6631, 0.0021], ["Ga", 0.8274, 0.1642, 0.0003], ["N", 0.1638, 0.666, 0.0133], ["N", 0.3307, 0.0005, 0.0132], ["N", 0.1651, 0.1666, 0.0148], ["N", 0.3312, 0.4989, 0.0144], ["N", 0.4979, 0.8337, 0.0115], ["N", 0.4985, 0.3304, 0.0119], ["N", 0.6647, 0.6654, 0.0154], ["N", 0.8307, 0.9991, 0.0128], ["N", 0.6634, 0.1658, 0.0142], ["N", 0.8323, 0.4976, 0.0129], ["N", 0.9986, 0.8326, 0.0114], ["N", 0.9969, 0.3334, 0.0111], ["Ga", 0.166, 0.6664, 0.0527], ["Ga", 0.3326, 0.9994, 0.0532], ["Ga", 0.1668, 0.1668, 0.0541], ["Ga", 0.3327, 0.5005, 0.054], ["Ga", 0.4991, 0.833, 0.0527], ["Ga", 0.5, 0.3323, 0.0533], ["Ga", 0.667, 0.667, 0.0546], ["Ga", 0.8331, 0.0001, 0.0533], ["Ga", 0.6661, 0.1664, 0.0537], ["Ga", 0.8341, 0.4994, 0.0531], ["Ga", 0.001, 0.8335, 0.0527], ["Ga", 0.9994, 0.3343, 0.0525], ["N", 0.0, 0.5, 0.0663], ["N", 0.1667, 0.8333, 0.0663], ["N", 0.0, 0.0, 0.0663], ["N", 0.1667, 0.3333, 0.0663], ["N", 0.3333, 0.6667, 0.0663], ["N", 0.3333, 0.1667, 0.0663], ["N", 0.5, 0.5, 0.0663], ["N", 0.6667, 0.8333, 0.0663], ["N", 0.5, 0.0, 0.0663], ["N", 0.6667, 0.3333, 0.0663], ["N", 0.8333, 0.6667, 0.0663], ["N", 0.8333, 0.1667, 0.0663], ["Ga", 0.0, 0.5, 0.1063], ["Ga", 0.1667, 0.8333, 0.1063], ["Ga", 0.0, 0.0, 0.1063], ["Ga", 0.1667, 0.3333, 0.1063], ["Ga", 0.3333, 0.6667, 0.1063], ["Ga", 0.3333, 0.1667, 0.1063], ["Ga", 0.5, 0.5, 0.1063], ["Ga", 0.6667, 0.8333, 0.1063], ["Ga", 0.5, 0.0, 0.1063], ["Ga", 0.6667, 0.3333, 0.1063], ["Ga", 0.8333, 0.6667, 0.1063], ["Ga", 0.8333, 0.1667, 0.1063], ["N", 0.1667, 0.6667, 0.1194], ["N", 0.3333, 1.0, 0.1194], ["N", 0.1667, 0.1667, 0.1194], ["N", 0.3333, 0.5, 0.1194], ["N", 0.5, 0.8333, 0.1194], ["N", 0.5, 0.3333, 0.1194], ["N", 0.6667, 0.6667, 0.1194], ["N", 0.8333, 1.0, 0.1194], ["N", 0.6667, 0.1667, 0.1194], ["N", 0.8333, 0.5, 0.1194], ["N", 0.0, 0.8333, 0.1194], ["N", 1.0, 0.3333, 0.1194], ["Ga", 0.1667, 0.6667, 0.1595], ["Ga", 0.3333, 1.0, 0.1595], ["Ga", 0.1667, 0.1667, 0.1595], ["Ga", 0.3333, 0.5, 0.1595], ["Ga", 0.5, 0.8333, 0.1595], ["Ga", 0.5, 0.3333, 0.1595], ["Ga", 0.6667, 0.6667, 0.1595], ["Ga", 0.8333, 1.0, 0.1595], ["Ga", 0.6667, 0.1667, 0.1595], ["Ga", 0.8333, 0.5, 0.1595], ["Ga", 0.0, 0.8333, 0.1595], ["Ga", 1.0, 0.3333, 0.1595], ["N", 0.0, 0.5, 0.1726], ["N", 0.1667, 0.8333, 0.1726], ["N", 0.0, 0.0, 0.1726], ["N", 0.1667, 0.3333, 0.1726], ["N", 0.3333, 0.6667, 0.1726], ["N", 0.3333, 0.1667, 0.1726], ["N", 0.5, 0.5, 0.1726], ["N", 0.6667, 0.8333, 0.1726], ["N", 0.5, 0.0, 0.1726], ["N", 0.6667, 0.3333, 0.1726], ["N", 0.8333, 0.6667, 0.1726], ["N", 0.8333, 0.1667, 0.1726], ["Ga", 0.0, 0.5, 0.2127], ["Ga", 0.1667, 0.8333, 0.2127], ["Ga", 0.0, 0.0, 0.2127], ["Ga", 0.1667, 0.3333, 0.2127], ["Ga", 0.3333, 0.6667, 0.2127], ["Ga", 0.3333, 0.1667, 0.2127], ["Ga", 0.5, 0.5, 0.2127], ["Ga", 0.6667, 0.8333, 0.2127], ["Ga", 0.5, 0.0, 0.2127], ["Ga", 0.6667, 0.3333, 0.2127], ["Ga", 0.8333, 0.6667, 0.2127], ["Ga", 0.8333, 0.1667, 0.2127], ["N", 0.1667, 0.6667, 0.2258], ["N", 0.3333, 1.0, 0.2258], ["N", 0.1667, 0.1667, 0.2258], ["N", 0.3333, 0.5, 0.2258], ["N", 0.5, 0.8333, 0.2258], ["N", 0.5, 0.3333, 0.2258], ["N", 0.6667, 0.6667, 0.2258], ["N", 0.8333, 1.0, 0.2258], ["N", 0.6667, 0.1667, 0.2258], ["N", 0.8333, 0.5, 0.2258], ["N", 0.0, 0.8333, 0.2258], ["N", 1.0, 0.3333, 0.2258], ["H", 0.3333, 1.0, 0.2467], ["H", 0.1667, 0.1667, 0.2467], ["H", 0.3333, 0.5, 0.2467], ["H", 0.5, 0.8333, 0.2467], ["H", 0.6667, 0.6667, 0.2467], ["H", 0.6667, 0.1667, 0.2467], ["H", 0.8333, 0.5, 0.2467], ["H", 0.0, 0.8333, 0.2467], ["H", 1.0, 0.3333, 0.2467], ["O", 0.0575, 0.2768, 0.7563], ["P", 0.1617, 0.1714, 0.9513], ["O", 0.5369, 0.9918, 0.6114], ["O", 0.0318, 0.7581, 0.8734], ["O", 0.8301, 0.9625, 0.6897], ["P", 0.3893, 0.6963, 0.896], ["P", 0.252, 0.0666, 0.7745], ["O", 0.3436, 0.3755, 0.7048], ["P", 0.3533, 0.1563, 0.6405], ["O", 0.5258, 0.5371, 0.6139], ["O", 0.7905, 0.9864, 0.8837], ["P", 0.2693, 0.6629, 0.7357], ["P", 0.954, 0.9682, 0.7065], ["Mg", 0.5297, 0.6626, 0.765], ["O", 0.0451, 0.5495, 0.6147], ["O", 0.9365, 0.8492, 0.9104], ["O", 0.6415, 0.6372, 0.9232], ["Mg", 0.3351, 0.4591, 0.6326], ["Mg", 0.7255, 0.8132, 0.9022], ["Mg", 0.1979, 0.2307, 0.6759], ["O", 0.7052, 0.8413, 0.8271], ["P", 0.0208, 0.1852, 0.622], ["Mg", 0.3755, 0.7851, 0.6806], ["O", 0.628, 0.389, 0.7511], ["O", 0.9019, 0.0085, 0.7979], ["O", 0.4314, 0.1301, 0.8352], ["O", 0.9036, 0.3866, 0.78], ["O", 0.2522, 0.7432, 0.7122], ["O", 0.7918, 0.6537, 0.6112], ["O", 0.282, 0.1582, 0.7482], ["O", 0.4074, 0.1036, 0.7808], ["P", 0.5977, 0.0713, 0.7144], ["O", 0.4834, 0.9321, 0.8182], ["O", 0.5527, 0.9471, 0.6948], ["O", 0.2557, 0.9987, 0.9029], ["O", 0.3517, 0.5525, 0.9068], ["O", 0.3408, 0.2876, 0.6465], ["O", 0.9153, 0.253, 0.8202], ["O", 0.0761, 0.1197, 0.7043], ["P", 0.6936, 0.5241, 0.7345], ["Mg", 0.501, 0.7604, 0.8322], ["P", 0.3343, 0.5035, 0.6959], ["Mg", 0.8321, 0.5068, 0.9411], ["O", 0.8553, 0.6249, 0.7385], ["O", 0.7606, 0.1501, 0.7159], ["O", 0.8971, 0.1912, 0.6095], ["O", 0.2204, 0.7181, 0.6527], ["Mg", 0.642, 0.0161, 0.8916], ["O", 0.4593, 0.6491, 0.6921], ["O", 0.1977, 0.3183, 0.9638], ["Mg", 0.8381, 0.1543, 0.6767], ["P", 0.3616, 0.4515, 0.7993], ["O", 0.301, 0.6233, 0.9634], ["O", 0.4955, 0.9942, 0.8677], ["P", 0.6596, 0.1657, 0.9504], ["O", 0.76, 0.341, 0.6071], ["O", 0.6562, 0.1571, 0.92], ["O", 0.6792, 0.6933, 0.6531], ["O", 0.6799, 0.7907, 0.9643], ["P", 0.6517, 0.6481, 0.9533], ["O", 0.7904, 0.3022, 0.6636], ["O", 0.6485, 0.8621, 0.7788], ["O", 0.6674, 0.857, 0.6091], ["Mg", 0.0933, 0.8366, 0.6612], ["O", 0.2069, 0.8437, 0.9619], ["O", 0.5316, 0.0322, 0.7427], ["Mg", 0.0987, 0.4342, 0.7795], ["Mg", 0.099, 0.0265, 0.8938], ["O", 0.9957, 0.5329, 0.9603], ["O", 0.7114, 0.0357, 0.6459], ["O", 0.7714, 0.1392, 0.9635], ["O", 0.2074, 0.3856, 0.8087], ["Mg", 0.3153, 0.0055, 0.9389], ["O", 0.7686, 0.6191, 0.9647], ["O", 0.022, 0.1942, 0.6528], ["Mg", 0.1793, 0.6741, 0.9439], ["O", 0.6198, 0.6074, 0.7377], ["O", 0.7126, 0.3045, 0.8164], ["O", 0.9523, 0.6449, 0.6616], ["O", 0.8583, 0.5884, 0.9065], ["O", 0.2995, 0.6435, 0.6105], ["O", 0.0254, 0.0561, 0.9642], ["O", 0.2655, 0.8909, 0.8429], ["Mg", 0.5507, 0.9733, 0.7796], ["O", 0.9129, 0.9231, 0.7356], ["O", 0.363, 0.4481, 0.7674], ["P", 0.7668, 0.8698, 0.7975], ["Mg", 0.2272, 0.8399, 0.8819], ["P", 0.6697, 0.5898, 0.6323], ["Mg", 0.6695, 0.1894, 0.6335], ["Mg", 0.3364, 0.4962, 0.9433], ["O", 0.7934, 0.7541, 0.7875], ["O", 0.1995, 0.1153, 0.7991], ["O", 0.1579, 0.1821, 0.9212], ["O", 0.0224, 0.054, 0.6116], ["O", 0.7898, 0.7249, 0.8721], ["O", 0.2336, 0.0384, 0.6567], ["O", 0.4164, 0.7316, 0.7468], ["P", 0.4261, 0.9901, 0.8408], ["Mg", 0.8886, 0.652, 0.6972], ["O", 0.44, 0.3854, 0.8118], ["O", 0.9922, 0.8643, 0.6924], ["O", 0.2874, 0.1506, 0.9618], ["O", 0.4401, 0.6121, 0.8048], ["O", 0.3871, 0.6996, 0.8649], ["P", 0.602, 0.9166, 0.6287], ["Mg", 0.53, 0.2757, 0.8083], ["O", 0.7307, 0.1431, 0.7826], ["O", 0.0669, 0.0545, 0.853], ["O", 0.1586, 0.6048, 0.7572], ["O", 0.1591, 0.3199, 0.6107], ["Mg", 0.6437, 0.8072, 0.6796], ["Mg", 0.8612, 0.9255, 0.8543], ["Mg", 0.2237, 0.2969, 0.7418], ["O", 0.6941, 0.4888, 0.7031], ["O", 0.2544, 0.4586, 0.6683], ["Mg", 0.9444, 0.8028, 0.7611], ["O", 0.5337, 0.8122, 0.9067], ["O", 0.2741, 0.7296, 0.9073], ["O", 0.3331, 0.1252, 0.6096], ["Mg", 0.6355, 0.3297, 0.6782], ["O", 0.6869, 0.3148, 0.9607], ["O", 0.4963, 0.1804, 0.649], ["Mg", 0.8672, 0.2129, 0.7521], ["Mg", 0.4829, 0.1965, 0.7433], ["P", 0.8157, 0.2741, 0.8019], ["O", 0.6636, 0.4614, 0.6446], ["P", 0.1902, 0.6802, 0.623], ["Mg", 0.8653, 0.4754, 0.6405], ["O", 0.5094, 0.5257, 0.965], ["Mg", 0.2149, 0.0414, 0.8355], ["P", 0.9043, 0.7243, 0.8905], ["O", 0.5102, 0.0574, 0.9623], ["O", 0.5014, 0.8046, 0.6479], ["Mg", 0.0505, 0.1788, 0.8151], ["O", 0.5473, 0.1731, 0.7048], ["O", 0.1503, 0.9139, 0.7686], ["O", 0.2419, 0.515, 0.7192], ["O", 0.1944, 0.8099, 0.6096]]}, "structure_after_r2scan": {"lattice_angstrom": [[9.567, 5.524, 0.0], [-9.567, 5.524, 0.0], [0.0, 0.0, 48.848]], "sites_fractional": [["Ga", 0.9977, 0.5017, 0.5758], ["Ga", 0.17, 0.8328, 0.5728], ["Ga", 0.0025, 0.0047, 0.5741], ["Ga", 0.1669, 0.3329, 0.5724], ["Ga", 0.3301, 0.664, 0.5726], ["Ga", 0.337, 0.1663, 0.5739], ["Ga", 0.5074, 0.5044, 0.5751], ["Ga", 0.6672, 0.8368, 0.5725], ["Ga", 0.5016, 0.9967, 0.5738], ["Ga", 0.6778, 0.3357, 0.5756], ["Ga", 0.8291, 0.6671, 0.5747], ["Ga", 0.8367, 0.1721, 0.5734], ["N", 0.1646, 0.6639, 0.5599], ["N", 0.3368, 0.9997, 0.5609], ["N", 0.1713, 0.1681, 0.5605], ["N", 0.3372, 0.4988, 0.5621], ["N", 0.4965, 0.8293, 0.5604], ["N", 0.5068, 0.336, 0.563], ["N", 0.6667, 0.6701, 0.5606], ["N", 0.8359, 0.0029, 0.5606], ["N", 0.6667, 0.1628, 0.5607], ["N", 0.838, 0.5078, 0.561], ["N", 0.0006, 0.8353, 0.5631], ["N", 0.0033, 0.3402, 0.5609], ["Ga", 0.1655, 0.6655, 0.5208], ["Ga", 0.3343, 1.0, 0.521], ["Ga", 0.1673, 0.1666, 0.5209], ["Ga", 0.3344, 0.4999, 0.5213], ["Ga", 0.4994, 0.8332, 0.5207], ["Ga", 0.5017, 0.3339, 0.522], ["Ga", 0.6667, 0.6669, 0.521], ["Ga", 0.8338, 0.0007, 0.521], ["Ga", 0.6666, 0.1662, 0.5211], ["Ga", 0.8345, 0.5012, 0.5214], ["Ga", 0.9995, 0.8332, 0.5218], ["Ga", 0.0002, 0.3351, 0.5211], ["N", 0.0, 0.5, 0.5081], ["N", 0.1667, 0.8333, 0.5081], ["N", 0.0, 0.0, 0.5081], ["N", 0.1667, 0.3333, 0.5081], ["N", 0.3333, 0.6667, 0.5081], ["N", 0.3333, 0.1667, 0.5081], ["N", 0.5, 0.5, 0.5081], ["N", 0.6667, 0.8333, 0.5081], ["N", 0.5, 0.0, 0.5081], ["N", 0.6667, 0.3333, 0.5081], ["N", 0.8333, 0.6667, 0.5081], ["N", 0.8333, 0.1667, 0.5081], ["Ga", 0.0, 0.5, 0.4681], ["Ga", 0.1667, 0.8333, 0.4681], ["Ga", 0.0, 0.0, 0.4681], ["Ga", 0.1667, 0.3333, 0.4681], ["Ga", 0.3333, 0.6667, 0.4681], ["Ga", 0.3333, 0.1667, 0.4681], ["Ga", 0.5, 0.5, 0.4681], ["Ga", 0.6667, 0.8333, 0.4681], ["Ga", 0.5, 0.0, 0.4681], ["Ga", 0.6667, 0.3333, 0.4681], ["Ga", 0.8333, 0.6667, 0.4681], ["Ga", 0.8333, 0.1667, 0.4681], ["N", 0.1667, 0.6667, 0.4549], ["N", 0.3333, 1.0, 0.4549], ["N", 0.1667, 0.1667, 0.4549], ["N", 0.3333, 0.5, 0.4549], ["N", 0.5, 0.8333, 0.4549], ["N", 0.5, 0.3333, 0.4549], ["N", 0.6667, 0.6667, 0.4549], ["N", 0.8333, 1.0, 0.4549], ["N", 0.6667, 0.1667, 0.4549], ["N", 0.8333, 0.5, 0.4549], ["N", 0.0, 0.8333, 0.4549], ["N", 1.0, 0.3333, 0.4549], ["Ga", 0.1667, 0.6667, 0.4149], ["Ga", 0.3333, 1.0, 0.4149], ["Ga", 0.1667, 0.1667, 0.4149], ["Ga", 0.3333, 0.5, 0.4149], ["Ga", 0.5, 0.8333, 0.4149], ["Ga", 0.5, 0.3333, 0.4149], ["Ga", 0.6667, 0.6667, 0.4149], ["Ga", 0.8333, 1.0, 0.4149], ["Ga", 0.6667, 0.1667, 0.4149], ["Ga", 0.8333, 0.5, 0.4149], ["Ga", 0.0, 0.8333, 0.4149], ["Ga", 1.0, 0.3333, 0.4149], ["N", 0.0, 0.5, 0.4018], ["N", 0.1667, 0.8333, 0.4018], ["N", 0.0, 0.0, 0.4018], ["N", 0.1667, 0.3333, 0.4018], ["N", 0.3333, 0.6667, 0.4018], ["N", 0.3333, 0.1667, 0.4018], ["N", 0.5, 0.5, 0.4018], ["N", 0.6667, 0.8333, 0.4018], ["N", 0.5, 0.0, 0.4018], ["N", 0.6667, 0.3333, 0.4018], ["N", 0.8333, 0.6667, 0.4018], ["N", 0.8333, 0.1667, 0.4018], ["Ga", 0.0, 0.5, 0.3617], ["Ga", 0.1667, 0.8333, 0.3617], ["Ga", 0.0, 0.0, 0.3617], ["Ga", 0.1667, 0.3333, 0.3617], ["Ga", 0.3333, 0.6667, 0.3617], ["Ga", 0.3333, 0.1667, 0.3617], ["Ga", 0.5, 0.5, 0.3617], ["Ga", 0.6667, 0.8333, 0.3617], ["Ga", 0.5, 0.0, 0.3617], ["Ga", 0.6667, 0.3333, 0.3617], ["Ga", 0.8333, 0.6667, 0.3617], ["Ga", 0.8333, 0.1667, 0.3617], ["N", 0.1667, 0.6667, 0.3486], ["N", 0.3333, 1.0, 0.3486], ["N", 0.1667, 0.1667, 0.3486], ["N", 0.3333, 0.5, 0.3486], ["N", 0.5, 0.8333, 0.3486], ["N", 0.5, 0.3333, 0.3486], ["N", 0.6667, 0.6667, 0.3486], ["N", 0.8333, 1.0, 0.3486], ["N", 0.6667, 0.1667, 0.3486], ["N", 0.8333, 0.5, 0.3486], ["N", 0.0, 0.8333, 0.3486], ["N", 1.0, 0.3333, 0.3486], ["H", 0.3333, 1.0, 0.3277], ["H", 0.1667, 0.1667, 0.3277], ["H", 0.3333, 0.5, 0.3277], ["H", 0.5, 0.8333, 0.3277], ["H", 0.6667, 0.6667, 0.3277], ["H", 0.6667, 0.1667, 0.3277], ["H", 0.8333, 0.5, 0.3277], ["H", 0.0, 0.8333, 0.3277], ["H", 1.0, 0.3333, 0.3277], ["Ga", 0.0015, 0.5044, 0.9969], ["Ga", 0.1689, 0.8306, 0.9983], ["Ga", 0.9998, 0.0015, 0.001], ["Ga", 0.1678, 0.3331, 0.0015], ["Ga", 0.327, 0.6612, 0.9989], ["Ga", 0.3273, 0.1628, 0.001], ["Ga", 0.4982, 0.4999, 0.0033], ["Ga", 0.6657, 0.8294, 0.001], ["Ga", 0.4964, 0.0007, 0.0006], ["Ga", 0.6679, 0.3307, 0.0003], ["Ga", 0.8287, 0.6623, 0.0015], ["Ga", 0.8282, 0.1633, 0.0003], ["N", 0.1641, 0.6646, 0.0137], ["N", 0.3318, 0.0005, 0.0136], ["N", 0.1656, 0.1663, 0.015], ["N", 0.3319, 0.4978, 0.0145], ["N", 0.498, 0.8326, 0.0115], ["N", 0.4991, 0.3299, 0.012], ["N", 0.6655, 0.665, 0.0155], ["N", 0.8312, 0.9985, 0.013], ["N", 0.6641, 0.1652, 0.0143], ["N", 0.8317, 0.497, 0.013], ["N", 0.9986, 0.8317, 0.0115], ["N", 0.9978, 0.3326, 0.0111], ["Ga", 0.166, 0.6662, 0.0527], ["Ga", 0.3328, 0.9995, 0.0532], ["Ga", 0.1668, 0.167, 0.054], ["Ga", 0.3327, 0.5003, 0.0538], ["Ga", 0.499, 0.8328, 0.0524], ["Ga", 0.5001, 0.3323, 0.053], ["Ga", 0.6671, 0.6669, 0.0544], ["Ga", 0.8331, 0.0, 0.0531], ["Ga", 0.6661, 0.1664, 0.0536], ["Ga", 0.8339, 0.4995, 0.0529], ["Ga", 0.0007, 0.8331, 0.0525], ["Ga", 0.9997, 0.3343, 0.0522], ["N", 0.0, 0.5, 0.0663], ["N", 0.1667, 0.8333, 0.0663], ["N", 0.0, 0.0, 0.0663], ["N", 0.1667, 0.3333, 0.0663], ["N", 0.3333, 0.6667, 0.0663], ["N", 0.3333, 0.1667, 0.0663], ["N", 0.5, 0.5, 0.0663], ["N", 0.6667, 0.8333, 0.0663], ["N", 0.5, 0.0, 0.0663], ["N", 0.6667, 0.3333, 0.0663], ["N", 0.8333, 0.6667, 0.0663], ["N", 0.8333, 0.1667, 0.0663], ["Ga", 0.0, 0.5, 0.1063], ["Ga", 0.1667, 0.8333, 0.1063], ["Ga", 0.0, 0.0, 0.1063], ["Ga", 0.1667, 0.3333, 0.1063], ["Ga", 0.3333, 0.6667, 0.1063], ["Ga", 0.3333, 0.1667, 0.1063], ["Ga", 0.5, 0.5, 0.1063], ["Ga", 0.6667, 0.8333, 0.1063], ["Ga", 0.5, 0.0, 0.1063], ["Ga", 0.6667, 0.3333, 0.1063], ["Ga", 0.8333, 0.6667, 0.1063], ["Ga", 0.8333, 0.1667, 0.1063], ["N", 0.1667, 0.6667, 0.1194], ["N", 0.3333, 1.0, 0.1194], ["N", 0.1667, 0.1667, 0.1194], ["N", 0.3333, 0.5, 0.1194], ["N", 0.5, 0.8333, 0.1194], ["N", 0.5, 0.3333, 0.1194], ["N", 0.6667, 0.6667, 0.1194], ["N", 0.8333, 1.0, 0.1194], ["N", 0.6667, 0.1667, 0.1194], ["N", 0.8333, 0.5, 0.1194], ["N", 0.0, 0.8333, 0.1194], ["N", 1.0, 0.3333, 0.1194], ["Ga", 0.1667, 0.6667, 0.1595], ["Ga", 0.3333, 1.0, 0.1595], ["Ga", 0.1667, 0.1667, 0.1595], ["Ga", 0.3333, 0.5, 0.1595], ["Ga", 0.5, 0.8333, 0.1595], ["Ga", 0.5, 0.3333, 0.1595], ["Ga", 0.6667, 0.6667, 0.1595], ["Ga", 0.8333, 1.0, 0.1595], ["Ga", 0.6667, 0.1667, 0.1595], ["Ga", 0.8333, 0.5, 0.1595], ["Ga", 0.0, 0.8333, 0.1595], ["Ga", 1.0, 0.3333, 0.1595], ["N", 0.0, 0.5, 0.1726], ["N", 0.1667, 0.8333, 0.1726], ["N", 0.0, 0.0, 0.1726], ["N", 0.1667, 0.3333, 0.1726], ["N", 0.3333, 0.6667, 0.1726], ["N", 0.3333, 0.1667, 0.1726], ["N", 0.5, 0.5, 0.1726], ["N", 0.6667, 0.8333, 0.1726], ["N", 0.5, 0.0, 0.1726], ["N", 0.6667, 0.3333, 0.1726], ["N", 0.8333, 0.6667, 0.1726], ["N", 0.8333, 0.1667, 0.1726], ["Ga", 0.0, 0.5, 0.2127], ["Ga", 0.1667, 0.8333, 0.2127], ["Ga", 0.0, 0.0, 0.2127], ["Ga", 0.1667, 0.3333, 0.2127], ["Ga", 0.3333, 0.6667, 0.2127], ["Ga", 0.3333, 0.1667, 0.2127], ["Ga", 0.5, 0.5, 0.2127], ["Ga", 0.6667, 0.8333, 0.2127], ["Ga", 0.5, 0.0, 0.2127], ["Ga", 0.6667, 0.3333, 0.2127], ["Ga", 0.8333, 0.6667, 0.2127], ["Ga", 0.8333, 0.1667, 0.2127], ["N", 0.1667, 0.6667, 0.2258], ["N", 0.3333, 1.0, 0.2258], ["N", 0.1667, 0.1667, 0.2258], ["N", 0.3333, 0.5, 0.2258], ["N", 0.5, 0.8333, 0.2258], ["N", 0.5, 0.3333, 0.2258], ["N", 0.6667, 0.6667, 0.2258], ["N", 0.8333, 1.0, 0.2258], ["N", 0.6667, 0.1667, 0.2258], ["N", 0.8333, 0.5, 0.2258], ["N", 0.0, 0.8333, 0.2258], ["N", 1.0, 0.3333, 0.2258], ["H", 0.3333, 1.0, 0.2467], ["H", 0.1667, 0.1667, 0.2467], ["H", 0.3333, 0.5, 0.2467], ["H", 0.5, 0.8333, 0.2467], ["H", 0.6667, 0.6667, 0.2467], ["H", 0.6667, 0.1667, 0.2467], ["H", 0.8333, 0.5, 0.2467], ["H", 0.0, 0.8333, 0.2467], ["H", 1.0, 0.3333, 0.2467], ["O", 0.0425, 0.2564, 0.7614], ["P", 0.1623, 0.1668, 0.9515], ["O", 0.5309, 0.9871, 0.6116], ["O", 0.029, 0.7395, 0.8764], ["O", 0.8114, 0.9438, 0.6907], ["P", 0.384, 0.6906, 0.8959], ["P", 0.2378, 0.0586, 0.7733], ["O", 0.3194, 0.3685, 0.7063], ["P", 0.3468, 0.1502, 0.6416], ["O", 0.5164, 0.5251, 0.6141], ["O", 0.7829, 0.9814, 0.8816], ["P", 0.2497, 0.6595, 0.7356], ["P", 0.9386, 0.9594, 0.7077], ["Mg", 0.5148, 0.6597, 0.7635], ["O", 0.0394, 0.5488, 0.6146], ["O", 0.9282, 0.8348, 0.9118], ["O", 0.636, 0.6377, 0.9231], ["Mg", 0.3294, 0.4495, 0.6347], ["Mg", 0.7211, 0.8067, 0.8996], ["Mg", 0.1832, 0.2229, 0.6774], ["O", 0.6811, 0.8143, 0.8288], ["P", 0.0161, 0.1779, 0.6221], ["Mg", 0.3641, 0.7815, 0.6814], ["O", 0.6016, 0.3907, 0.7499], ["O", 0.8799, 0.9998, 0.806], ["O", 0.4263, 0.1284, 0.8343], ["O", 0.8724, 0.3761, 0.7686], ["O", 0.2327, 0.741, 0.7122], ["O", 0.7832, 0.6512, 0.6115], ["O", 0.2643, 0.1462, 0.7465], ["O", 0.3935, 0.1019, 0.7802], ["P", 0.5864, 0.0642, 0.7147], ["O", 0.4718, 0.9258, 0.818], ["O", 0.5387, 0.94, 0.6952], ["O", 0.254, 0.987, 0.9048], ["O", 0.3498, 0.5477, 0.9066], ["O", 0.3329, 0.2793, 0.6492], ["O", 0.9271, 0.301, 0.8114], ["O", 0.0517, 0.1151, 0.7049], ["P", 0.6764, 0.5244, 0.7332], ["Mg", 0.4821, 0.7507, 0.8317], ["P", 0.3069, 0.4933, 0.6964], ["Mg", 0.8282, 0.5002, 0.9407], ["O", 0.8376, 0.6195, 0.7387], ["O", 0.7494, 0.1392, 0.7155], ["O", 0.8944, 0.1873, 0.6095], ["O", 0.2116, 0.7131, 0.653], ["Mg", 0.6349, 0.0109, 0.8907], ["O", 0.4329, 0.6377, 0.6921], ["O", 0.2004, 0.315, 0.9638], ["Mg", 0.8284, 0.1426, 0.6772], ["P", 0.3489, 0.451, 0.7981], ["O", 0.294, 0.6132, 0.9638], ["O", 0.4884, 0.992, 0.8672], ["P", 0.6604, 0.1621, 0.9504], ["O", 0.7563, 0.3353, 0.6074], ["O", 0.6561, 0.1521, 0.9202], ["O", 0.6614, 0.679, 0.6536], ["O", 0.6811, 0.7914, 0.9646], ["P", 0.652, 0.6495, 0.9529], ["O", 0.7842, 0.2955, 0.6641], ["O", 0.6406, 0.8559, 0.7798], ["O", 0.6582, 0.8494, 0.6097], ["Mg", 0.0885, 0.8303, 0.6636], ["O", 0.2138, 0.8402, 0.9631], ["O", 0.5225, 0.0265, 0.7431], ["Mg", 0.0709, 0.4344, 0.7811], ["Mg", 0.0962, 0.0098, 0.8955], ["O", 0.9927, 0.5324, 0.9607], ["O", 0.7057, 0.0318, 0.6458], ["O", 0.7728, 0.1371, 0.9637], ["O", 0.196, 0.3893, 0.8069], ["Mg", 0.3204, 0.0003, 0.9397], ["O", 0.7673, 0.6177, 0.9644], ["O", 0.0133, 0.1821, 0.6529], ["Mg", 0.1767, 0.6698, 0.9439], ["O", 0.6102, 0.6163, 0.7346], ["O", 0.7039, 0.3212, 0.8094], ["O", 0.9446, 0.6401, 0.6626], ["O", 0.8374, 0.5728, 0.9063], ["O", 0.2936, 0.6403, 0.6107], ["O", 0.0253, 0.0541, 0.9646], ["O", 0.2574, 0.8902, 0.8429], ["Mg", 0.5438, 0.9688, 0.7802], ["O", 0.9018, 0.9198, 0.7372], ["O", 0.3547, 0.4442, 0.7662], ["P", 0.7505, 0.8568, 0.8002], ["Mg", 0.2254, 0.8343, 0.8819], ["P", 0.6611, 0.581, 0.6326], ["Mg", 0.6636, 0.1847, 0.6341], ["Mg", 0.3374, 0.4928, 0.9428], ["O", 0.7923, 0.7546, 0.789], ["O", 0.1808, 0.1087, 0.7971], ["O", 0.1578, 0.175, 0.9215], ["O", 0.0166, 0.0469, 0.6114], ["O", 0.792, 0.7221, 0.8714], ["O", 0.2273, 0.0274, 0.6566], ["O", 0.3987, 0.7249, 0.7455], ["P", 0.4172, 0.9872, 0.8404], ["Mg", 0.8822, 0.6453, 0.6983], ["O", 0.4221, 0.3825, 0.8117], ["O", 0.986, 0.8609, 0.6944], ["O", 0.2864, 0.1444, 0.9624], ["O", 0.4277, 0.6112, 0.8029], ["O", 0.3751, 0.6931, 0.8649], ["P", 0.5949, 0.911, 0.6294], ["Mg", 0.5141, 0.2767, 0.8078], ["O", 0.7234, 0.1366, 0.7822], ["O", 0.0645, 0.0297, 0.8574], ["O", 0.143, 0.6034, 0.7578], ["O", 0.1561, 0.3131, 0.6113], ["Mg", 0.6262, 0.7838, 0.6824], ["Mg", 0.8643, 0.9319, 0.8518], ["Mg", 0.21, 0.2899, 0.7432], ["O", 0.6823, 0.4872, 0.7022], ["O", 0.2311, 0.4444, 0.6685], ["Mg", 0.9336, 0.7946, 0.7616], ["O", 0.5298, 0.8077, 0.9058], ["O", 0.2717, 0.7242, 0.9081], ["O", 0.3291, 0.1291, 0.6102], ["Mg", 0.6306, 0.3249, 0.6787], ["O", 0.6869, 0.3108, 0.9609], ["O", 0.49, 0.1738, 0.6495], ["Mg", 0.8567, 0.2003, 0.7501], ["Mg", 0.4708, 0.1931, 0.7431], ["P", 0.8026, 0.287, 0.7947], ["O", 0.659, 0.4538, 0.6443], ["P", 0.1853, 0.6783, 0.6231], ["Mg", 0.8621, 0.4703, 0.6418], ["O", 0.5096, 0.5274, 0.9652], ["Mg", 0.2058, 0.042, 0.8347], ["P", 0.8976, 0.7129, 0.891], ["O", 0.5117, 0.0541, 0.9627], ["O", 0.493, 0.8004, 0.6486], ["Mg", 0.0362, 0.188, 0.8004], ["O", 0.5402, 0.1696, 0.7053], ["O", 0.1399, 0.9045, 0.7683], ["O", 0.213, 0.5081, 0.7188], ["O", 0.1928, 0.8088, 0.6096]]}, "definitions": "The barrier for holes is the channel's valence edge less the insulator's, and that for electrons is the insulator's conduction edge less the channel's. By our own rule, the glass's valence edge passes over one filled level for every 20 anions, which in oxides usually puts it 0.2 to 0.7 eV under the highest, and with nitrogen can put it further. Its conduction edge passes over up to as many empty levels that are spread over fewer than ten atoms.", "run_times": ["r²SCAN and HSE06 on the channel's crystal (4 atoms): 11 s on 16 vCPUs (Intel Xeon).", "melt, quench and vibrations of the glass with PET-MAD, 6 runs (117 atoms): 2,552 to 2,746 s each on 4 vCPUs (AMD EPYC).", "r²SCAN relaxation of the glass in the DFT code, 6 runs (117 atoms): 123 to 1,277 s each on 16 vCPUs (AMD EPYC, Intel Xeon).", "levels of the glass in the DFT code, once with HSE06 and twice with dielectric-dependent PBE0, 6 runs (117 atoms): 252 to 378 s each on 16 vCPUs (AMD EPYC, Intel Xeon).", "melt and quench of the insulator on the channel with PET-MAD, 10 runs (307 atoms): 865 to 2,162 s each on 16 vCPUs (AMD EPYC, Intel Xeon).", "r²SCAN relaxation of the stack in the DFT code, 10 runs (397 atoms): 474 to 1,137 s each on 16 vCPUs (Intel Xeon)."]}